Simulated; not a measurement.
{"fragment": "HF", "formula": "HF", "covered_by": "F*, 18 in the cell, or 14.5 a nm²", "face": "tetragonal MoSi₂(112)", "about": "Part of a network of reactions for the thermal atomic layer deposition of MoSi2 on itself. The slab was cut from the crystal at rev-vdW-DF2's lattice (a = 3.215, c = 7.867 Å), and is 8.3 Å thick, with its lowest 57% of atoms held and Si outermost. In rev-vdW-DF2 it had the lowest surface energy of 19 endings of 9 low-index faces that aren't polar, each in its smallest cell, at chemical potentials midway between those of the film's equilibria with its two neighbouring solids. In rev-vdW-DF2's tests of this slab with Cl, CO and an adatom, a finer k-mesh than the energies' moved an energy of adsorption by up to 0.02 eV (1.8%), a wider cell (where the site was the same) by 0.03 eV (2.3%), and more held layers by 0.09 eV (7.4%), where the percentages are of those energies' mean size. Its outer atoms shift off their symmetric places, in patterns that lie within 0.02 eV a cell of one another. The film is taken to be this form of the crystal, though it may grow in another, or be amorphous.", "method": "Plane-wave PAW DFT in our DFT code. rev-vdW-DF2 made the structures and vibrations, from starts that learned potentials proposed, and r²SCAN+rVV10, optB88-vdW and RPBE are single points on those structures. optB88-vdW is close kin to rev-vdW-DF2, so their agreement shows little. RPBE has no dispersion, so it binds large fragments too weakly, to the slab and to each other. A star marks what is adsorbed. Energies are electronic, with no zero-point energy unless they say so. PET-MAD ran with D3 dispersion. The slab is Mo24Si60, with its lowest 48 atoms held, in a cell of 1.24 nm² by 25 Å, with a dipole correction. Its k-mesh is 2×2 shifted for structures and 3×3 for energies, which are extrapolated from a Gaussian smearing of 0.2 eV. Each energy had a search for lower electronic states. rev-vdW-DF2's also tested for a magnet, and the other methods have spin only where it found one. In a bond or a structure the slab's atoms are marked (s) and the layer's (l), and z is from the slab's highest atom under the layer alone. Atoms count as bonded within 1.22 times the sum of their covalent radii plus 0.1 Å, and hollows of different stacking aren't told apart. Wavenumbers are with the slab held still, so by the reduced mass the stretch of a bond to one of its atoms is too low, by up to about half where that atom is much the lighter. The layer is held still too, so the stretch of a heavy atom's bond to one of its light atoms can be several times too low. The layer's copies are spectators, and whatever the equation names is added to them. Every structure has that same count, which stay whole on the slab but are arranged anew, and its energy is taken against the layer alone, as its own search arranged it, which needn't be the lowest way. What is added can squeeze the spectators into the rest of a small cell, which can cost more than on a wide face at this coverage. Only a metal atom that is added, bare or in a complex, may bond to spectators, and not if one of its ligands is their like. Any other bond to one counts as another species, and so as another step. Whether such a layer would form, or last at a process's temperature, isn't tested here.", "the_layer_alone_in_rev-vdW-DF2": {"copies_by_their_bonds": {"F to 1 Si": 13, "F to 1 Mo and 1 Si": 3, "F to 2 Si": 2}, "it_rebuilds_the_face": "It moves atoms of the slab by up to about 1.5 Å."}, "known_errors": ["Against 9 binding energies of H, O and small molecules on Ru, Rh and Ir, derived from measurements, the mean absolute error was 0.33 eV (29% of the mean size) in rev-vdW-DF2, 0.49 (43%) in r²SCAN+rVV10, 0.33 (29%) in optB88-vdW and 0.29 (25%) in RPBE. In rev-vdW-DF2, all of them were too strong. RPBE's error is mostly that of NH₃ and two alkanes, which it binds too weakly or not at all. In rev-vdW-DF2, 7 differences between them of over 0.2 eV (0.61 on average) were 25% off, and 100% had the right sign. So rev-vdW-DF2 missed our pass mark (0.2 eV and 25%, with differences under 50% off and 85% right in sign). Trends between faces are barely tested. No measured case had a halogen, a precursor or a large ligand, or was on Mo or a compound.", "That check is of clean faces. Among spectators only two values were checked, water's binding among O on Ru and CO's barrier to burning among O on Rh (with 0.44 of a layer, against the measured 0.5), and the mean absolute error was 0.18 eV (20% of the mean size) in rev-vdW-DF2, 0.33 (37%) in r²SCAN+rVV10, 0.18 (21%) in optB88-vdW and 0.27 (30%) in RPBE. These are too few for a pass.", "A lower arrangement may exist. A fragment that is no step's reactant has seldom had such a start.", "Of 161 random states and tops on covered faces, a search twice as long from another seed found one lower by over 0.1 eV for 29 (18%), by 1.12 eV at most, and only a higher one for 25. It found one for 1 of the 2 that had none.", "In 14 random cases with no spin in the narrower cells, VASP's r²SCAN+rVV10 gave the saddles' heights over their two ends within 0.008 eV of this program's on average (1.0% of their mean size), and 0.04 eV at worst."], "search": "The learned potential PET-MAD relaxed 56 starts, and then 32 changes to the lowest. Some were set aside, as one of the slab's atoms left its site (13 starts); a spectator rose out of contact with the slab (2 starts); it bonded to a spectator (1 start). Another learned potential relaxed the lowest again. DFT relaxed 5 of the proposed structures.", "reaction": "HF(g) → HF*", "its_energy_eV": {"covered": {"rev-vdW-DF2": -0.29, "r²SCAN+rVV10": -0.36, "optB88-vdW": -0.34, "RPBE": 0.08, "range": "0.44 eV, 164% of their mean size (0.07 eV without RPBE)", "signs": "differ, but only by RPBE's"}, "clean": {"rev-vdW-DF2": -0.26, "r²SCAN+rVV10": -0.3, "optB88-vdW": -0.28, "RPBE": -0.09}}, "rise_from_the_clean_face_eV": {"rev-vdW-DF2": -0.03, "r²SCAN+rVV10": -0.06, "optB88-vdW": -0.05, "RPBE": 0.17, "range": "0.23 eV, of values near zero (0.03 eV without RPBE)", "signs": "differ, but only by RPBE's"}, "in_rev-vdW-DF2": {"bonded": "no bond to the slab", "bonded_on_the_clean_face": "no bond to the slab", "bonds_to_the_slab_Å": "none, and the nearest contact is 2.79 Å", "own_bonds_Å": {"F1–H2": 0.94}, "bader_charge_e": 0.01, "bader_charges_e": {"F1": -0.71, "H2": 0.72}, "work_function_eV": {"the_layer_alone": 6.87, "with_it": 6.65}, "wavenumbers_cm-1": "80 98 154 378 504 3745", "to_the_nearest_spectators_Å": ["H2–F(l) 1.90", "F1–F(l) 2.68", "F1–F(l) 2.69"], "structure_Å": "F1 0.00 0.00 1.42; H2 -0.13 0.85 1.81; F(l) -0.56 2.66 1.45; F(l) 1.53 1.61 -0.09; F(l) -1.53 -1.84 0.19"}, "notes_on_the_results": {"doubts": ["HF*, with the layer, moves an atom of the slab by about 1.38 Å, so it doesn't simply lie on the face as that was cut.", "In rev-vdW-DF2 1 of 5 starts of HF* didn't stay as they were. The lowest of those moved an atom of the surface by 2.1 Å, 0.33 eV above the given state."]}, "run_times": ["a search for a fragment's layers with the learned potential PET-MAD (113 atoms): 2,383 s on 16 vCPUs (AMD EPYC).", "anneals by molecular dynamics, and relaxations with a learned potential, and not DFT (102 atoms): 85 s on one shared H100.", "relaxations with a learned potential, and not DFT, 2 runs (102 to 104 atoms): 2 to 3 s each on one shared H100.", "rev-vdW-DF2 relaxation of a slab in our DFT code, 9 runs (102 to 104 atoms): 80 to 232 s each on 16 vCPUs (AMD EPYC, Intel Xeon).", "rev-vdW-DF2 single point on a slab in our DFT code, with a search for lower electronic states, 3 runs (102 to 104 atoms): 19 to 501 s each on 16 vCPUs (AMD EPYC).", "a search for a fragment's poses with the learned potential PET-MAD (86 atoms): 146 s on 16 vCPUs (AMD EPYC).", "a search for a fragment's poses among spectators with the learned potential PET-MAD (104 atoms): 498 s on 16 vCPUs (Intel Xeon).", "r²SCAN+rVV10 single point on a slab in our DFT code, with a search for lower electronic states, 2 runs (102 to 104 atoms): 132 to 363 s each on 16 vCPUs (AMD EPYC, Intel Xeon).", "optB88-vdW single point on a slab in our DFT code, with a search for lower electronic states, 2 runs (102 to 104 atoms): 35 to 37 s each on 16 vCPUs (AMD EPYC).", "RPBE single point on a slab in our DFT code, with a search for lower electronic states, 2 runs (102 to 104 atoms): 23 to 41 s each on 16 vCPUs (AMD EPYC).", "rev-vdW-DF2 force constants of an adsorbate by finite differences in our DFT code (104 atoms): 145 s on 16 vCPUs (AMD EPYC)."]}